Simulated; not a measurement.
{"formula": "Na2CuP4O12", "space_group": "C2/c", "property": "band gap", "method": {"name": "HSE06, without phonons or spin–orbit coupling", "program": "dft", "known_error": "In our tests on nine magnetic oxides of copper, HSE06's gap was always wider than the measured one, by 1.4 eV on average."}, "notes": ["Excitations within a partly filled d shell can absorb light far below this gap.", "The remaining notes are on the crystal's structure and ground state.", "r²SCAN can choose the wrong magnetic order, or give one to a crystal that really has none."], "caution": "The crystal's structure or ground state is in some doubt; see the notes after the results.", "values": {"band_gap_eV": 4.69, "gap_type": "direct", "valence_top_at": "Γ", "conduction_bottom_at": "Γ", "least_direct_gap_eV": 4.69, "sizes_of_the_largest_moments_within_atomic_spheres_μB": {"Cu": 0.8}}, "structure": {"cell": {"a": 9.408, "b": 13.348, "c": 7.767, "beta": 95.4}, "sites": [["Na", "8f", 0.1743, 0.1426, 0.1955], ["Cu", "4e", 0, 0.6378, 0.25], ["P", "8f", 0.1041, 0.1555, 0.6232], ["P", "8f", 0.1385, 0.4264, 0.1765], ["O", "4e", 0, 0.379, 0.25], ["O", "4e", 0, 0.896, 0.25], ["O", "8f", 0.0496, 0.138, 0.4413], ["O", "8f", 0.1226, 0.462, 0.6597], ["O", "8f", 0.1351, 0.2611, 0.6843], ["O", "8f", 0.1737, 0.3674, 0.0253], ["O", "8f", 0.2444, 0.0897, 0.6616]], "relaxed_in": "r²SCAN", "starting_structure": "a measured one from the Crystallography Open Database"}, "ground_state": {"method": "r²SCAN", "program": "dft", "energy_above_hull_meV_per_atom": 0, "band_gap_eV": 1.88, "magnetic_order": "ferromagnetic", "kind_of_order_is_decided_in_this_method": false}, "notes_on_the_results": {"notes": ["Both edges belong to the minority spin.", "The remaining notes are on the crystal's structure and ground state.", "The magnetic order is undecided, since the lowest states are too close to rank with confidence."]}, "run_times": {"this_property": ["HSE06 single point with band energies (38 atoms, 3×3×3 k-mesh, bands at 5 k-points, spin-polarised): 79 s on 32 vCPUs (AMD EPYC)."]}}